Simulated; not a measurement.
{"formula": "BaAs2S4", "space_group": "Cc", "property": "electric field gradients and quadrupole couplings", "method": {"name": "r²SCAN+rVV10", "program": "dft", "known_error": "In our tests on 74 crystals, 83 quadrupole couplings of various elements lay typically 10% from the measured ones, and within 25% four times in five, though small ones can be far off."}, "notes": ["The gradients are for atoms at rest. Vzz is the tensor's principal value of largest size. A coupling is the size of eQVzz/h, for the isotope's tabulated quadrupole moment Q (Stone, IAEA, INDC(NDS)-0833, 2021). A site's number counts its element's sites in the structure's order.", "The remaining notes are on the crystal's structure and ground state.", "The gap in r²SCAN+rVV10 is typically 20 to 30% too narrow, by our tests."], "caution": "Some of these results are doubtful; see the notes after them.", "values": {"sites": {"Ba": {"Vzz_1e21_V_per_m2": 5.48, "asymmetry": 0.97, "isotope": "137Ba", "quadrupole_coupling_size_MHz": 31.3, "highest_NQR_line_MHz": 17.9}, "As1": {"Vzz_1e21_V_per_m2": -20.8, "asymmetry": 0.32, "Vzz_axis": "at 34° to its shortest bond (to S)", "isotope": "75As", "quadrupole_coupling_size_MHz": 157, "highest_NQR_line_MHz": 79.7}, "As2": {"Vzz_1e21_V_per_m2": -21.0, "asymmetry": 0.39, "Vzz_axis": "at 37° to its shortest bond (to S)", "isotope": "75As", "quadrupole_coupling_size_MHz": 158, "highest_NQR_line_MHz": 81.1}, "S1": {"Vzz_1e21_V_per_m2": -16.6, "asymmetry": 0.46, "isotope": "33S", "quadrupole_coupling_size_MHz": 27.9, "highest_NQR_line_MHz": 14.4}, "S2": {"Vzz_1e21_V_per_m2": 16.1, "asymmetry": 0.21, "isotope": "33S", "quadrupole_coupling_size_MHz": 27.1, "highest_NQR_line_MHz": 13.6}, "S3": {"Vzz_1e21_V_per_m2": -16.1, "asymmetry": 0.27, "isotope": "33S", "quadrupole_coupling_size_MHz": 27.0, "highest_NQR_line_MHz": 13.7}, "S4": {"Vzz_1e21_V_per_m2": 16.9, "asymmetry": 0.29, "isotope": "33S", "quadrupole_coupling_size_MHz": 28.4, "highest_NQR_line_MHz": 14.4}}}, "structure": {"cell": {"a": 9.706, "b": 8.267, "c": 10.197, "beta": 112.92}, "sites": [["Ba", "4a", 0, 0.1268, 0], ["As", "4a", 0.0673, 0.4529, 0.7644], ["As", "4a", 0.3355, 0.1572, 0.8819], ["S", "4a", 0.0908, 0.1808, 0.7211], ["S", "4a", 0.2044, 0.4471, 0.9933], ["S", "4a", 0.3328, 0.0936, 0.2663], ["S", "4a", 0.4635, 0.3152, 0.8005]], "relaxed_in": "r²SCAN+rVV10", "starting_structure": "a calculated one from the Alexandria database"}, "ground_state": {"method": "r²SCAN+rVV10", "program": "dft", "energy_above_hull_meV_per_atom": 58, "magnetic_order": "none"}, "notes_on_the_results": {"notes": ["By Löwdin's projections, As1's p orbital along the axis of Vzz holds 1.09 electrons, and the two across it 0.81 each on average; As2's p orbital along the axis of Vzz holds 1.10 electrons, and the two across it 0.82 each on average. These counts move charge from anions to cations, so they compare only between sites with like neighbours, and to about 0.03 electron. In our tests such counts followed large changes of a gradient, but not always those of about 10%.", "Where the asymmetry is near 1, Vzz's sign and axis say little.", "The remaining notes are on the crystal's structure and ground state.", "The crystal lies 58 meV per atom above another structure of this formula, one built by analogy with a form of BaSb₂S₄, in space group P2_1/c."]}, "run_times": {"this_property": ["r²SCAN+rVV10 single point with electric field gradients (14 atoms, 120 k-points): 16 s on 16 vCPUs (AMD EPYC).", "r²SCAN+rVV10 single point (14 atoms, 120 k-points): 20 s on 16 vCPUs (AMD EPYC).", "Together these used 9.6 vCPU-minutes."]}}